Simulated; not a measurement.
{"formula": "Ba2Ag4Sn3Sb", "space_group": "P-4m2", "property": "Bader charges", "method": {"name": "r²SCAN, with Bader's analysis of the density", "program": "our DFT code", "known_error": "In our tests on over 100 crystals, our DFT code's and VASP's mean charges of an element differed by 0.01 e in the median, and by about 0.3 e at most, in perchlorates, where our DFT code's match a calculation with all the electrons."}, "notes": ["Sites are numbered by element in the order of the structure's list, and are given only where an element's atoms differ by 0.05 e or more.", "A Bader charge is not an oxidation state: in a salt it's usually smaller, and in an alloy it also counts how the atoms share the space.", "Our own script averages the atoms' charges, and gives any maximum of the density on a bond between two like atoms of a non-metal or metalloid to those atoms.", "Electrons between the atoms, as in an electride, count as an atom's unless the density has a maximum there.", "The values leave out spin–orbit coupling."], "values": {"mean_charges_e": {"Ba": 1.3, "Ag": -0.44, "Sn": -0.14, "Sb": -0.39}, "charges_of_unlike_sites_e": {"Sn1": -0.03, "Sn2": -0.2}, "mean_basin_volumes_Å3": {"Ba": 28.1, "Ag": 24.3, "Sn": 28.7, "Sb": 31.1}}, "structure": {"cell": {"a": 4.865, "c": 11.429}, "sites": [["Ba", "2g", 0, 0.5, 0.2446], ["Ag", "1a", 0, 0, 0], ["Ag", "1b", 0.5, 0.5, 0], ["Ag", "2g", 0, 0.5, 0.6341], ["Sn", "1c", 0.5, 0.5, 0.5], ["Sn", "2g", 0, 0.5, 0.8762], ["Sb", "1d", 0, 0, 0.5]], "relaxed_in": "r²SCAN", "starting_structure": "a calculated one from the Alexandria database"}, "ground_state": {"method": "r²SCAN", "program": "our DFT code", "energy_above_hull_meV_per_atom": 72, "magnetic_order": "none"}, "run_times": {"this_property": ["Our DFT code, r²SCAN single point with Bader charges (10 atoms, 300 k-points): 36 s on 4 vCPUs (AMD EPYC)."]}}